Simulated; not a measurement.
{"film": "amorphous Zr₂Al₂O₇", "gas": "N₂", "method": "Plane-wave PAW DFT in VASP 6.6.1, at Γ, in fixed periodic cells with one neutral molecule or atom of the gas. The learned potential PET-MAD-S 1.6, with D3, proposed the sites and paths, and chose the optimiser's steps. Any structure here was then relaxed on r²SCAN+rVV10's own forces, with a cutoff of 400 eV and VASP's standard PAW datasets for most non-metals. Those settings also gave the vibrations, and leave multiple bonds such as N₂'s about 1% too long. Energies are single points at those structures, with more accurate datasets and a cutoff of 600 eV, in r²SCAN+rVV10, rev-vdW-DF2, PBE0-D3(BJ) and r²SCAN. The last lacks long-range dispersion, and any of them may prefer another site or path than the first's. Spin is assumed to be absent. Energies have no zero-point or thermal term, unless they say so.", "cells": "The film is modelled by 6 periodic cells, with no surface, which were chosen from 8 for a low energy and a wide gap. First the learned potential PET-MAD-S 1.6 quenched them from the melt at a median of about 60 K/ps, with springs to keep hot anions from pairing. r²SCAN, in an earlier build of our DFT code, then aged each by keeping whichever of over 100 local disturbances lowered it, and r²SCAN+rVV10 relaxed it to zero stress. This case tried 5 of them, with their atoms relaxed again in VASP.", "check_against_measurements": "This case has no verdict of its own. r²SCAN+rVV10's medians, with zero-point energy, were compared with measurements by marks that were set beforehand. Plain, melt-quenched amorphous SiO₂ passes, against silica glass. For He, Ne, H₂, O₂, Ar and N₂ the barriers to diffusion are off by 0.11 eV (14%) on average, and the permeabilities, at 200 to 1,000 °C, by a factor of 5. With Kr too, the permeabilities' activation energies are off by 0.16 eV (19%). Ar's barriers are too high, and O₂'s and N₂'s too low. SiO₂ of ordinary density that was built by bond switching is too open: its permeabilities are about 30 times too high, and their activation energies just miss their mark of 25%. A looser set of four barriers to diffusion, whose real films may differ from these cells, is off by 44%, and misses its mark of 35%. He's in amorphous ZrSiO₄ is within 1%, and water's is too low by under 10% in SiO₂ and by about a quarter in porous SiCOH, but H₂'s in hydrogenated carbon is six times too high. Against membranes that probably have pores or defects, with no mark, the activation energies of He and H₂ in SiC:H are six to eight times too high, and in the most methylated SiCOH, He's is about 20% too high and CO₂'s a third of the measured one. So a deposited film may pass a gas far more easily than these cells do.", "known_errors": "These are of the barrier to permeation in r²SCAN+rVV10, with percentages of the values' mean size. A case's cells scatter by 0.42 eV (37%) on average, as a standard deviation, so a median of five is itself rough. In cells of 22 films, nearly all of light elements, eight k-points or single points in a second code (our DFT code) each moved it by under 0.01 eV (under 1%) on average. Relaxing at the final settings moved it by 0.02 eV (1%), mostly through one cell that fell by a fifth. In the learned potential, eight copies of the cell with one molecule lowered it by 0.04 eV (3%) on average, and by up to 0.12 eV, in the 20 that converged. A harder search from another seed gave the same value, to 0.03 eV, in 24 of 28 cells, a lower one in two, a higher one in one, and no path in one. ", "film_alone": {"atoms_in_a_cell": {"Al": 20, "O": 70, "Zr": 20}, "density_g_per_cm3": 4.66, "median_gap_at_Γ_eV": {"r²SCAN+rVV10": 3.95, "rev-vdW-DF2": 3.5, "PBE0-D3(BJ)": 5.84, "r²SCAN": 3.97}}, "definitions": "A cell's path is the lowest that was found on which the gas can go on without end, in any one direction, through the periodic film. A window is a narrow place between two voids, and a top is a maximum of the energy along a path. The barrier to permeation is the highest top's energy minus the free gas's, and is negative where the whole path lies below that. The barrier to diffusion is that top's energy minus the cell's lowest site's, for a gas that has come to equilibrium among the sites. The gas has to stay whole, with no new covalent bond, though it may bind to a metal's ion, and H₂O, NH₃, HF and H₂ to any cation. Nothing here includes pinholes, cracks, grain boundaries, pores wider than a cell or transport after a reaction, any of which can carry far more in a real film. The potential searched the windows, dropping any hop in which the gas reacts, and it alone shows that a path joins up. DFT converged those of its tops that could be the highest, and their rivals, and then relaxed to both sides of the highest. A ring is a loop of the film's bonds at that top. The gas is followed in straight lines from the top to the minima on both sides, and may cross the smallest ring well before or after the top, which counts only if that ring is still whole. A larger ring is also named if one was found around the gas at the top. A top's lowest vibration is taken for the one along the path, and is left out. The gas's vibrations are harmonic, with the film held. One whose force constant is negative or under 0.05 eV/Å² is listed as soft, and is raised to that wherever it's used. The film's strain energy is that of its atoms as they stand, with the gas taken away, minus the relaxed film's. Two of the film's atoms count as bonded up to 0.33 Å beyond their covalent radii's sum, but not a metal to a metal, Si or Ge, nor two cations that only share an edge. A bond is listed as broken or made only if their distance also changes by more than 0.5 Å.", "cells_with_a_value": 5, "doubts": ["Some of these results are doubtful; see the notes after them."], "median_barrier_to_permeation_eV": {"r²SCAN+rVV10": 4.97, "rev-vdW-DF2": 4.89, "PBE0-D3(BJ)": 5.11, "r²SCAN": 5.34}, "methods_with_dispersion_agree_on_that": {"on_the_sign": true, "spread_eV": 0.22, "as_a_percent_of_r²SCAN+rVV10's": 4}, "median_barrier_to_diffusion_eV": {"r²SCAN+rVV10": 3.76, "rev-vdW-DF2": 3.62, "PBE0-D3(BJ)": 3.75, "r²SCAN": 3.72}, "r²SCAN+rVV10's_medians_with_the_gas's_zero-point_energy_eV": {"permeation": 5.05, "diffusion": 3.77}, "rough_permeability": {"about": "By transition-state theory at each cell's highest top alone: (kT/h) × (q_top/q_gas) × exp(−E/kT) × L²/(3V) ÷ RT. E is the barrier to permeation with no zero-point energy, L the path's repeat and V the cell's volume. q_top is the partition function of the gas's vibrations there, less the lowest, and q_gas the free ideal gas's in a unit volume, both from the bottoms of their wells. Every method takes r²SCAN+rVV10's vibrations. For a dilute gas, the flux through a film is this times the difference in pressure, divided by the thickness. It leaves out other paths and tops, tunnelling, the film's own motion and any change in the film on heating. It's therefore uncertain by a power of ten at best, and by many where the barrier is high, the film is cold or the cells differ.", "median_log10_of_mol_per_m_s_Pa": {"25 °C": {"r²SCAN+rVV10": -100.9, "rev-vdW-DF2": -99.6, "PBE0-D3(BJ)": -103.1, "r²SCAN": -107.0}, "200 °C": {"r²SCAN+rVV10": -69.4, "rev-vdW-DF2": -68.6, "PBE0-D3(BJ)": -70.8, "r²SCAN": -73.3}, "400 °C": {"r²SCAN+rVV10": -53.5, "rev-vdW-DF2": -52.9, "PBE0-D3(BJ)": -54.4, "r²SCAN": -56.2}}, "r²SCAN+rVV10's_in_each_cell": {"25 °C": [-100.9, -113.9, -87.5, -99.0, -100.9], "200 °C": [-69.5, -77.7, -60.8, -68.3, -69.4], "400 °C": [-53.5, -59.4, -47.3, -52.8, -53.5]}}, "by_cell": {"cell 1": {"search": "The potential tried 70 windows and relaxed 168 hops among 94 sites, in 75,041 force calls. The path repeats after 10.9 Å. DFT was run at 9 of its 22 tops, and at 4 of rival paths. It found a dip beside the highest, and so searched on beyond that.", "highest_top": {"energy_above_the_free_gas_eV": {"r²SCAN+rVV10": 4.98, "rev-vdW-DF2": 5.0, "PBE0-D3(BJ)": 5.11, "r²SCAN": 5.34}, "r²SCAN+rVV10": {"it_is": "a converged saddle", "zero-point_energy_above_the_free_gas's_eV": 0.07, "gas's_wavenumbers_per_cm": [250, 310, 380, 410, 2240], "gas's_bonds_Å": [1.131], "nearest_contacts_Å": "N···O 2.07, N···O 2.30, N···O 2.36, N···Al 2.37, N···O 2.41, N···Al 2.46", "gas's_Bader_charge": -0.32, "from_its_centre_to_the_untouched_film's_nearest_atom_Å": 1.27, "film's_largest_move_Å": "O 1.23", "film's_strain_energy_eV": 3.05, "part_of_that_which_stays_once_the_film_is_relaxed_without_the_gas_eV": 0.06, "film's_bonds_changed": {"broken": {"Al–O": 2, "Zr–O": 3}, "made": {"Al–O": 2, "Zr–O": 2}}, "gas's_atoms_from_its_centre_Å": "N 0.29 -0.46 0.15; N -0.29 0.46 -0.15", "film's_atoms_within_4_Å_of_that_centre": "O 1.04 2.02 0.12; O -0.81 0.49 2.20; O -1.69 -0.39 -1.85; O 0.84 -1.71 -1.71; Al 0.49 1.79 1.76; Al -0.02 -0.27 -2.58; O 1.53 0.60 -2.16; Zr -1.10 -1.64 2.01; Al 0.40 -2.78 -0.34; O -2.64 -0.69 0.96; Zr -2.46 1.39 1.09; Al 2.56 -0.75 -1.44; O -1.38 -2.77 -0.02; O 1.89 0.98 2.34; O 0.69 -2.74 1.42; O 3.37 0.44 -0.21; Zr 2.44 2.32 -1.24; Zr -3.10 -1.64 -0.83; O -0.86 2.92 2.01; O 0.62 -1.30 3.48; Al 3.45 0.46 1.65; O -0.84 1.07 -3.65; O 3.11 -2.29 -0.75"}}, "barrier_to_diffusion_eV": {"r²SCAN+rVV10": 2.41, "rev-vdW-DF2": 2.35, "PBE0-D3(BJ)": 2.32, "r²SCAN": 2.38}, "the_step_across_that_top_in_r²SCAN+rVV10": {"gas's_move_Å": 3.1, "film's_largest_move_Å": 1.1, "smallest_ring_found_that_the_gas_passes_through": "Al₃Zr₂O₅", "top_above_the_minima_on_its_two_sides,_at_the_relaxations'_settings_eV": [0.17, 2.15]}}, "cell 2": {"search": "The potential tried 70 windows and relaxed 166 hops among 89 sites, in 78,413 force calls. The path repeats after 10.6 Å. DFT was run at 3 of its 11 tops, and at 4 of rival paths.", "highest_top": {"energy_above_the_free_gas_eV": {"r²SCAN+rVV10": 5.72, "rev-vdW-DF2": 5.75, "PBE0-D3(BJ)": 5.85, "r²SCAN": 6.09}, "r²SCAN+rVV10": {"it_is": "a converged saddle", "zero-point_energy_above_the_free_gas's_eV": 0.09, "gas's_wavenumbers_per_cm": [340, 370, 410, 470, 2300], "gas's_bonds_Å": [1.125], "nearest_contacts_Å": "N···O 2.17, N···O 2.20, N···O 2.23, N···Al 2.25, N···O 2.35, N···O 2.45", "gas's_Bader_charge": -0.31, "from_its_centre_to_the_untouched_film's_nearest_atom_Å": 1.51, "film's_largest_move_Å": "O 0.93", "film's_strain_energy_eV": 3.04, "film's_bonds_changed": {"broken": {"Al–O": 2}}, "gas's_atoms_from_its_centre_Å": "N -0.11 -0.55 0.03; N 0.11 0.55 -0.03", "film's_atoms_within_4_Å_of_that_centre": "O -1.94 -0.66 -1.13; O 0.20 -1.09 2.17; O -0.06 1.52 1.94; O 1.30 -0.17 -2.10; Al 0.47 -1.73 -1.80; Zr -1.25 0.99 -2.04; O 2.37 1.01 0.43; O 1.64 -2.19 -0.48; O -1.84 2.07 -0.40; Al -2.70 -0.97 0.35; Al 1.40 2.24 1.31; Al 2.70 0.43 -1.17; Al 1.29 -2.30 1.43; O 0.37 2.34 -1.98; O -2.82 0.29 1.52; Al 0.00 0.29 3.30; O -2.06 -2.40 1.09; Zr -2.03 2.23 1.69; O -0.54 -1.44 -3.30; O -0.26 -3.33 -1.60; O 3.02 -1.79 1.39; Al 0.38 3.82 -1.00; O 0.99 3.80 0.68; O 0.10 -3.79 1.25"}}, "barrier_to_diffusion_eV": {"r²SCAN+rVV10": 3.9, "rev-vdW-DF2": 3.62, "PBE0-D3(BJ)": 4.2, "r²SCAN": 3.94}, "the_step_across_that_top_in_r²SCAN+rVV10": {"gas's_move_Å": 0.7, "film's_largest_move_Å": 1.7, "top_above_the_minima_on_its_two_sides,_at_the_relaxations'_settings_eV": [0.7, 0.94]}}, "cell 3": {"search": "The potential tried 71 windows and relaxed 36 hops among 51 sites, in 28,567 force calls. The path repeats after 14.9 Å. DFT was run at 1 of its 10 tops, and at 0 of rival paths.", "highest_top": {"energy_above_the_free_gas_eV": {"r²SCAN+rVV10": 4.21, "rev-vdW-DF2": 4.36, "PBE0-D3(BJ)": 4.15, "r²SCAN": 4.55}, "r²SCAN+rVV10": {"it_is": "a converged saddle", "zero-point_energy_above_the_free_gas's_eV": 0.07, "gas's_wavenumbers_per_cm": [150, 230, 460, 510, 2250], "gas's_bonds_Å": [1.133], "nearest_contacts_Å": "N···O 2.16, N···Zr 2.28, N···Al 2.36, N···O 2.47, N···O 2.50, N···O 2.60", "gas's_Bader_charge": -0.21, "from_its_centre_to_the_untouched_film's_nearest_atom_Å": 0.52, "film's_largest_move_Å": "Al 2.19", "film's_strain_energy_eV": 2.54, "part_of_that_which_stays_once_the_film_is_relaxed_without_the_gas_eV": 0.82, "film's_bonds_changed": {"broken": {"Al–O": 3, "Zr–O": 7}, "made": {"Al–O": 6, "Zr–O": 4}}, "gas's_atoms_from_its_centre_Å": "N -0.08 -0.01 0.56; N 0.08 0.01 -0.56", "film's_atoms_within_4_Å_of_that_centre": "Zr 1.09 -2.01 -0.22; O -1.48 1.62 0.78; Al 0.21 2.33 0.50; O 2.48 -0.73 0.34; O -0.36 -2.34 1.35; Al -1.99 1.59 -1.06; O -0.37 2.47 -1.27; O 1.97 1.96 0.44; O -1.78 0.20 -2.22; O -0.70 -2.39 -1.54; O 1.62 -1.65 -2.16; O -2.95 -1.60 -0.04; Al 3.36 0.74 -0.20; Al -1.72 1.65 2.56; O 0.05 2.30 2.64; O -2.49 -0.95 2.42; O -3.66 1.07 -0.54; O 2.19 -2.86 1.67; Zr 0.05 -1.74 -3.58; O -1.11 0.49 3.79; Zr -2.37 -2.79 1.57"}}, "barrier_to_diffusion_eV": {"r²SCAN+rVV10": 3.33, "rev-vdW-DF2": 3.32, "PBE0-D3(BJ)": 3.18, "r²SCAN": 3.3}, "the_step_across_that_top_in_r²SCAN+rVV10": {"gas's_move_Å": 4.2, "film's_largest_move_Å": 0.5, "smallest_ring_found_that_the_gas_passes_through": "Al₃Zr₂O₅", "top_above_the_minima_on_its_two_sides,_at_the_relaxations'_settings_eV": [1.36, 1.69]}}, "cell 4": {"search": "The potential tried 71 windows and relaxed 160 hops among 79 sites, in 71,517 force calls. The path repeats after 10.9 Å. DFT was run at 1 of its 9 tops, and at 2 of rival paths. It found a dip beside the highest, and so searched on beyond that.", "highest_top": {"energy_above_the_free_gas_eV": {"r²SCAN+rVV10": 4.84, "rev-vdW-DF2": 4.83, "PBE0-D3(BJ)": 5.03, "r²SCAN": 5.2}, "r²SCAN+rVV10": {"it_is": "a converged saddle", "zero-point_energy_above_the_free_gas's_eV": 0.08, "gas's_wavenumbers_per_cm": [280, 370, 430, 530, 2240], "gas's_bonds_Å": [1.131], "nearest_contacts_Å": "N···O 2.18, N···Zr 2.25, N···O 2.29, N···O 2.31, N···O 2.33, N···O 2.37", "gas's_Bader_charge": -0.3, "from_its_centre_to_the_untouched_film's_nearest_atom_Å": 1.84, "film's_largest_move_Å": "O 0.76", "film's_strain_energy_eV": 1.6, "part_of_that_which_stays_once_the_film_is_relaxed_without_the_gas_eV": 0.16, "film's_bonds_changed": {"broken": {"Al–O": 1, "Zr–O": 1}, "made": {"Al–O": 2}}, "gas's_atoms_from_its_centre_Å": "N -0.41 0.12 0.37; N 0.41 -0.12 -0.37", "film's_atoms_within_4_Å_of_that_centre": "O -1.75 -0.97 -1.16; O -0.17 1.85 -1.48; Zr 1.56 1.80 -0.07; O 1.88 0.31 1.50; O 1.23 -2.11 -0.08; Al -1.49 0.70 -1.82; O -0.69 -1.74 1.68; O -0.16 2.06 1.70; Zr -0.81 -2.67 -0.18; Zr 0.23 0.45 2.91; Zr -2.67 -0.67 1.16; O -2.68 1.40 0.75; O 2.92 0.82 -1.27; O -1.85 0.25 2.85; Zr 2.52 -1.67 1.70; O -1.30 0.10 -3.47; Al -2.06 2.22 2.28; O -2.99 1.59 -1.80; O 1.23 -1.35 3.41; O 0.07 -3.35 -2.02; O -2.66 -2.81 0.77"}}, "barrier_to_diffusion_eV": {"r²SCAN+rVV10": 3.76, "rev-vdW-DF2": 3.69, "PBE0-D3(BJ)": 3.75, "r²SCAN": 3.72}, "the_step_across_that_top_in_r²SCAN+rVV10": {"gas's_move_Å": 2.9, "film's_largest_move_Å": 0.5, "smallest_ring_found_that_the_gas_passes_through": "AlZr₃O₄", "top_above_the_minima_on_its_two_sides,_at_the_relaxations'_settings_eV": [0.1, 3.08]}}, "cell 5": {"search": "The potential tried 70 windows and relaxed 130 hops among 73 sites, in 73,866 force calls. The path repeats after 10.9 Å. DFT was run at 3 of its 18 tops, and at 9 of rival paths.", "highest_top": {"energy_above_the_free_gas_eV": {"r²SCAN+rVV10": 4.97, "rev-vdW-DF2": 4.89, "PBE0-D3(BJ)": 5.16, "r²SCAN": 5.35}, "r²SCAN+rVV10": {"it_is": "a converged saddle", "zero-point_energy_above_the_free_gas's_eV": 0.07, "gas's_wavenumbers_per_cm": [230, 280, 390, 500, 2290], "gas's_bonds_Å": [1.128], "nearest_contacts_Å": "N···O 2.20, N···O 2.28, N···Al 2.38, N···O 2.40, N···O 2.43, N···O 2.45", "gas's_Bader_charge": -0.27, "from_its_centre_to_the_untouched_film's_nearest_atom_Å": 1.45, "film's_largest_move_Å": "O 1.54", "film's_strain_energy_eV": 3.13, "film's_bonds_changed": {"broken": {"Al–O": 2}, "made": {"Al–O": 2}}, "gas's_atoms_from_its_centre_Å": "N 0.55 -0.13 -0.01; N -0.55 0.13 0.01", "film's_atoms_within_4_Å_of_that_centre": "O -1.60 -1.33 -1.25; O -0.55 1.63 1.73; Al 1.25 1.40 1.67; O -0.58 2.14 -1.40; O -0.94 -1.08 2.20; O 1.69 2.01 0.04; O 0.80 -2.34 -0.92; Al -0.14 -1.52 -2.22; Zr -0.62 -2.57 0.69; Al 0.99 1.58 -2.15; O 0.32 0.04 -2.92; Zr -1.69 2.57 0.23; O 2.79 0.43 1.53; Al 3.16 0.58 -0.23; Al -1.12 0.49 3.04; O 0.97 0.24 3.33; O 2.69 0.79 -2.08; O 1.08 -2.68 2.13; Al -3.17 -0.85 -1.81; Al 2.74 -2.56 -1.07; O 3.79 -1.17 -0.32"}}, "barrier_to_diffusion_eV": {"r²SCAN+rVV10": 4.05, "rev-vdW-DF2": 3.82, "PBE0-D3(BJ)": 4.13, "r²SCAN": 4.06}, "the_step_across_that_top_in_r²SCAN+rVV10": {"gas's_move_Å": 3.6, "film's_largest_move_Å": 1.7, "smallest_ring_found_that_the_gas_passes_through": "Al₃Zr₂O₅", "top_above_the_minima_on_its_two_sides,_at_the_relaxations'_settings_eV": [3.19, 0.35]}}}, "notes_on_the_results": {"doubts": ["The gas broke up or bonded to the film in 56 of the learned potential's 1192 relaxations to a site. Those runs are left out. Many starts force it into tight places, so that share isn't a likelihood. Such a reaction could hold it more tightly, or carry it through in another form. A path also has to go round any hop in which it reacts, which can make the barrier far higher.", "At cell 1's highest top, the gas has taken 0.3 of an electron, so it's partly an ion, which semilocal functionals tend to favour.", "In cell 1, r²SCAN+rVV10 confirmed no saddle at 1 of the path's tops, and slid well aside and below the proposal there, so the value may be too low.", "The search in cell 1 stopped at its limit, so a lower path is more likely to have been missed there.", "At cell 2's highest top, the gas has taken 0.3 of an electron, so it's partly an ion, which semilocal functionals tend to favour.", "The search in cell 2 stopped at its limit, so a lower path is more likely to have been missed there.", "At cell 4's highest top, the gas has taken 0.3 of an electron, so it's partly an ion, which semilocal functionals tend to favour.", "In r²SCAN+rVV10 the gas stops in a dip beside cell 4's highest top, and the top beyond that dip wasn't found, so the value is only a lower bound for that path.", "The search in cell 4 stopped at its limit, so a lower path is more likely to have been missed there.", "The search in cell 5 stopped at its limit, so a lower path is more likely to have been missed there."]}, "run_times": ["r²SCAN+rVV10 relaxation and vibrations of the free gas, in VASP (2 atoms): 443 s on 16 vCPUs (Intel Xeon).", "single points in r²SCAN+rVV10, then rev-vdW-DF2, then r²SCAN, then PBE0-D3(BJ), in VASP, 16 runs (2 to 112 atoms): 156 to 4,621 s each on 16 vCPUs (AMD EPYC, Intel Xeon).", "r²SCAN+rVV10 relaxation of the film alone, in VASP, 14 runs (110 atoms): 166 to 1,304 s each on 16 vCPUs (AMD EPYC, Intel Xeon).", "the search for sites and paths with the learned potential PET-MAD-S 1.6, 5 runs (112 atoms): 5,496 to 13,079 s each on 16 vCPUs (AMD EPYC, Intel Xeon).", "r²SCAN+rVV10 relaxation of the gas at a site, in VASP, 12 runs (112 atoms): 202 to 2,166 s each on 16 vCPUs (AMD EPYC, Intel Xeon).", "r²SCAN+rVV10 search for the saddle at a top, in VASP, 38 runs (112 atoms): 414 to 5,344 s each on 16 vCPUs (AMD EPYC, Intel Xeon).", "r²SCAN+rVV10 relaxations from both sides of the highest top, in VASP, 5 runs (112 atoms): 1,493 to 5,014 s each on 16 vCPUs (AMD EPYC, Intel Xeon).", "single points in r²SCAN+rVV10, in VASP, 10 runs (110 atoms): 292 to 551 s each on 16 vCPUs (AMD EPYC, Intel Xeon).", "r²SCAN+rVV10 vibrations of the gas in the held film, in VASP, 10 runs (112 atoms): 760 to 1,793 s each on 16 vCPUs (AMD EPYC, Intel Xeon)."]}